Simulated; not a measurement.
{"capacitor": "A film of polar (Pca2₁) ZrO₂ (001), 8 cation planes thick, at the polar bulk's lattice, between Ti-ended TiN(111) electrodes, with 1/2 F added for each outermost cation at the top face", "model": "It's a periodic stack at 0 K, which starts as one domain with abrupt, coherent interfaces, though the search may move their outermost anions. One slab of the electrode joins the film's top to the next image's bottom, which shorts the capacitor. The cell's area is 80.0 Å², each plane has 6 of the film's cations, and the electrodes are strained onto it. Unless a change is named, the film starts stoichiometric, with each face ending in half of a plane of O, one for each outermost cation. Polarisation is counted from the cubic fluorite's, with every O kept between its two planes of cations.", "method": "Plane-wave PAW DFT in VASP 6.6.1 at 520 eV, with 2 irreducible k-points, Gaussian smearing of 0.15 eV and no spin. For each face the learned potential PET-MAD proposed structures, from a basin-hopping search of the registry and the outermost atoms' places, at one orientation of the electrode. Where it found several low ones, they were ranked by three DFT steps each, in a film of 6 cation planes whose middle was held as in the bulk. The whole stack's atoms and its third cell vector were then relaxed in r²SCAN+rVV10, with PET-MAD proposing the steps. Every other method is a single point on that structure. A barrier is the distance from the Fermi level to the film's band edge, extrapolated to its outermost cations along the straight line of the electrostatic potential at its middle's atoms, whose slope is the field. In a polar (001) fluorite that line is fitted with a tail from each face, which falls to 31% a plane, so its field is the one that the middle would have without the faces' distortions. r²SCAN+rVV10's edges are those of a crystal that repeats the film's middle, on a Γ-centred mesh and without spin–orbit coupling. Each other method's edges are those, moved by its difference from r²SCAN+rVV10 in the bulk. r²SCAN+rVV10, PBEsol, LDA and RPBE, whose gaps are too small, are each self-consistent in the whole stack, as is TASK, whose gap is wider. The values with HSE06's edges keep r²SCAN+rVV10's potential and Fermi level in the stack. The polarisation is the Berry phase of the crystal that repeats the middle, and the displacement field adds the electrons' response to the film's field, by PBEsol's optical permittivity. A layer's offset is null where it lacks a fifth or more of the bulk's anions. A contact is a pair within 1.2 times the sum of its covalent radii, and isn't a bond where anions lie between two metals.", "known_errors": "These ideal interfaces miss our marks against measured ones, which are rough, oxidised and full of defects. Our 52 barriers with HSE06's edges are a mean of 0.6 eV (28%) off, counting three that we couldn't calculate as wholly wrong, and their changes between electrodes 0.47 eV (94%), with 71% of signs right. In GaN the Fermi level always came out too near the valence band, by up to 1.2 eV. In our own tests, HSE06 in the whole stack differed from its edges alone by a mean of 0.15 eV, and by up to 0.7 (25%). An electrode twice as thick moved two stacks' barriers by up to 0.07 eV (3%), and Quantum ESPRESSO matched VASP's PBEsol barriers to a mean of 0.01 eV (under 1%). The barriers' changes on switching also miss our mark. Eight are a mean of 0.7 eV (130%) from measured ones, which is worse than guessing no change. SrRuO₃'s screening length on BaTiO₃ is 2.1 and 3.4 times two measured ones. An electrode twice as thick moved two stacks' changes by 0.05 eV (14 and 10%). The four built-in voltages that we checked against measurements were a mean of 1.3 V (about 190%) off, and two had the wrong sign. These energies have no measured values to be checked against. Faces of nearly the same energy can have very different barriers, and the search can miss a lower one. Between HfO₂, Hf₀.₅Zr₀.₅O₂ and ZrO₂ on one electrode, beyond the usual shift between those films, 30% of the barriers differed by over 0.25 eV (14% of their mean), and the worst by 2.5 eV, which can reverse the change on switching. So such a difference may come from the face that was found, and not from the film or electrode.", "numerical_checks": {"polarised_upwards": "The relaxation took 7 DFT points, and left a largest force of 0.018 eV/Å. With the faces' tails fitted, r²SCAN+rVV10's voltage across the film, as the top's barrier less the bottom's, is -0.04 V, where a plain line gives -0.12. A single point with spin ended with moments of up to 0.32 µB, on Ti, and an energy 0.111 eV a cell lower. A finer k-mesh moves PBEsol's barriers by up to 0.008 eV (0.2% of its gap), and the voltage across the film from -0.014 to -0.025 V. Spin moves r²SCAN+rVV10's barriers by up to 0.017 eV (0.4% of its gap), and the voltage across the film from -0.035 to -0.016 V (by 55%).", "polarised_downwards": "The relaxation took 10 DFT points, and left a largest force of 0.030 eV/Å. With the faces' tails fitted, r²SCAN+rVV10's voltage across the film, as the top's barrier less the bottom's, is 0.50 V, where a plain line gives 0.50. A single point with spin ended with moments of up to 0.12 µB, on Ti, and an energy 0.007 eV a cell lower. A finer k-mesh moves PBEsol's barriers by up to 0.005 eV (0.1% of its gap), and the voltage across the film from 0.370 to 0.363 V (by 2%). Spin moves r²SCAN+rVV10's barriers by up to 0.003 eV (0.1% of its gap), and the voltage across the film from 0.504 to 0.507 V (by 1%)."}, "doubts": ["Some of these results are doubtful; see the notes after them."], "the_film's_bulk": {"lattice": "stress-free", "atoms_in_its_cell": 12, "that_cell's_r²SCAN+rVV10_edges_A": [5.269, 5.059, 5.081], "angles_deg": [90.0, 90.0, 90.0], "gaps_eV": {"r²SCAN+rVV10": 4.39, "PBEsol": 3.83, "LDA": 3.79, "RPBE": 3.93, "TASK": 5.1, "HSE06": 5.53}, "the_polar_phase's_r²SCAN+rVV10_polarisation_across_the_film_uC_per_cm2": 54.3, "its_PBEsol_optical_permittivity": 5.43}, "the_electrodes": {"crystal": "rock-salt TiN", "face": "Ti-ended TiN(111)", "r²SCAN+rVV10_bulk_a_b_c_A": [4.222, 4.222, 4.222], "principal_strains_to_fit_the_film_percent": [1.9, 1.7], "atomic_planes": 7, "atoms_in_its_first_plane": {"Ti": 10}}, "on_switching": {"about": "Each polarity has its own lowest interfaces, so these include any change in their bonding or registry, which a real electrode may not follow. The effective screening length is ε₀ times the barrier's change over the displacement field's, and is negative where that bonding outweighs the imperfect screening.", "the_bottom_electrode": {"electron_barrier_with_the_polarisation_pointing_away_less_towards_it_eV": {"r²SCAN+rVV10": 0.62, "PBEsol": 0.47, "LDA": 0.45, "RPBE": 0.53, "TASK": 0.89, "the_methods_agree_in_sign": "yes", "PBEsol_on_a_finer_k-mesh": 0.47, "r²SCAN+rVV10_with_spin": 0.6}, "r²SCAN+rVV10_effective_screening_length_A": 0.055}, "the_top_electrode": {"electron_barrier_with_the_polarisation_pointing_away_less_towards_it_eV": {"r²SCAN+rVV10": -0.08, "PBEsol": -0.08, "LDA": -0.08, "RPBE": -0.09, "TASK": -0.12, "the_methods_agree_in_sign": "yes", "PBEsol_on_a_finer_k-mesh": -0.08, "r²SCAN+rVV10_with_spin": -0.08}, "r²SCAN+rVV10_effective_screening_length_A": -0.007}, "built-in_voltage_as_the_top's_electron_barrier_less_the_bottom's_interpolated_to_no_displacement_field_V": {"r²SCAN+rVV10": 0.25, "PBEsol": 0.19, "LDA": 0.18, "RPBE": 0.23, "TASK": 0.4, "the_methods_agree_in_sign": "yes"}, "mean_of_the_two_electron_barriers_upwards_less_downwards_eV": {"r²SCAN+rVV10": 0.35, "PBEsol": 0.27, "LDA": 0.26, "RPBE": 0.31, "TASK": 0.51, "the_methods_agree_in_sign": "yes"}, "energy_polarised_upwards_less_downwards_J_per_m2": {"r²SCAN+rVV10": -0.15, "PBEsol": -0.1, "LDA": -0.02, "RPBE": -0.22, "the_methods_agree_in_sign": "too close to tell", "PBEsol_on_a_finer_k-mesh": -0.09, "r²SCAN+rVV10_with_spin": -0.17}, "r²SCAN+rVV10_voltage_on_the_top_electrode_that_would_make_both_equally_stable_to_first_order_V": 0.15}, "what_the_change_does": {"about": "These are against the same capacitor with no change. The changed face was searched afresh, so they include any change in its reconstruction or registry, which can outweigh a small change's own effect. The F comes from F₂ at 0 K, with no zero-point energy or correction of the molecule's binding.", "without_the_change": "It stays polar, with 85% of the bulk's polarisation across its middle.", "polarised_upwards": {"outcome": "It stays polar, with 97% of the bulk's polarisation across its middle.", "shift_of_the_top's_electron_barrier_eV": {"r²SCAN+rVV10": 0.58, "PBEsol": 0.45, "LDA": 0.43, "RPBE": 0.52, "TASK": 0.85, "the_methods_agree_in_sign": "yes"}, "energy_of_the_change_eV_for_each_atom_added": {"r²SCAN+rVV10": -5.07, "PBEsol": -4.55, "LDA": -4.87, "RPBE": -4.3, "the_methods_agree_in_sign": "yes", "PBEsol_on_a_finer_k-mesh": -4.54, "r²SCAN+rVV10_with_spin": -5.08}}, "polarised_downwards": {"outcome": "It stays polar, with 88% of the bulk's polarisation across its middle.", "shift_of_the_top's_electron_barrier_eV": {"r²SCAN+rVV10": -0.08, "PBEsol": -0.07, "LDA": -0.07, "RPBE": -0.07, "TASK": -0.08, "the_methods_agree_in_sign": "yes"}, "energy_of_the_change_eV_for_each_atom_added": {"r²SCAN+rVV10": -4.82, "PBEsol": -4.39, "LDA": -4.83, "RPBE": -3.93, "the_methods_agree_in_sign": "yes", "PBEsol_on_a_finer_k-mesh": -4.38, "r²SCAN+rVV10_with_spin": -4.8}}}, "polarised_upwards": {"outcome": "It stays polar, with 97% of the bulk's polarisation across its middle.", "between_the_outermost_cation_planes_A": 17.66, "barriers_at_the_bottom_and_top_eV": {"HSE06's edges on r²SCAN+rVV10's line-up": {"for_electrons": [1.28, 1.24], "for_holes": [4.3, 4.33]}, "r²SCAN+rVV10": {"for_electrons": [0.87, 0.83], "for_holes": [3.57, 3.6]}, "PBEsol": {"for_electrons": [0.72, 0.71], "for_holes": [3.15, 3.16]}, "LDA": {"for_electrons": [0.7, 0.69], "for_holes": [3.13, 3.14]}, "RPBE": {"for_electrons": [0.75, 0.74], "for_holes": [3.22, 3.23]}, "TASK": {"for_electrons": [1.05, 1.04], "for_holes": [4.1, 4.11]}, "PBEsol_on_a_finer_k-mesh": {"for_electrons": [0.73, 0.7], "for_holes": [3.14, 3.17]}, "r²SCAN+rVV10_with_spin": {"for_electrons": [0.85, 0.84], "for_holes": [3.58, 3.6]}}, "upward_field_in_the_film_MV_per_cm": {"r²SCAN+rVV10": -0.2, "PBEsol": -0.1, "LDA": -0.1, "RPBE": 0.0, "TASK": -0.1}, "r²SCAN+rVV10_in_the_middle": {"upward_polarisation_of_its_structure_at_no_field_uC_per_cm2": 52.9, "upward_displacement_field_uC_per_cm2": 52.8, "strain_across_the_film_percent": -0.1}, "r²SCAN+rVV10_cation_planes_from_the_bottom": {"height_A": [0.0, 2.5, 5.05, 7.59, 10.13, 12.66, 15.21, 17.66], "cations'_offset_above_their_layer's_anions_A": [null, 0.27, 0.28, 0.28, 0.29, 0.28, 0.28, null], "that_offset_in_the_bulk_A": [0.29, 0.29, 0.29, 0.29, 0.29, 0.29, 0.29, 0.29], "states_at_the_Fermi_level_per_eV_and_cation": [0.24, 0.016, 0.0019, 0.00022, 0.00021, 0.0023, 0.028, 0.18], "cations'_mean_Bader_charge_e": [2.23, 2.67, 2.68, 2.68, 2.68, 2.68, 2.64, 2.09]}, "r²SCAN+rVV10_interfaces": {"bottom": {"outermost_cations_to_the_electrode's_first_plane_A": 2.79, "that_plane's_buckling_A": 0.15, "outermost_non-metals'_heights_beyond_those_cations_A": {"O": [1.45, 1.5, 1.54, 1.55, 1.63, 1.65]}, "contacts_from_the_film_to_the_electrode": [{"pair": "O–Ti", "per_nm2": 22.5, "shortest_and_mean_A": [2.07, 2.15]}, {"pair": "Zr–Ti", "per_nm2": 26.3, "shortest_and_mean_A": [2.93, 3.47]}], "Bader_charge_of_the_electrode's_nearer_half_e_per_nm2": 5.99, "outermost_non-metals'_mean_Bader_charges_e": {"O": -1.41}, "search": "PET-MAD relaxed 192 structures, and DFT tried 4. In J/m² over the chosen one they had 0.03, 0.00, 0.02, 0.06 in r²SCAN+rVV10, roughly, and -0.03, 0.00, 0.00, 0.08 on PET-MAD."}, "top": {"outermost_cations_to_the_electrode's_first_plane_A": 2.7, "that_plane's_buckling_A": 0.16, "outermost_non-metals'_heights_beyond_those_cations_A": {"F": [0.43, 0.52, 0.71], "O": [0.87, 1.02, 1.36, 1.43, 1.52, 1.55]}, "contacts_from_the_film_to_the_electrode": [{"pair": "O–Ti", "per_nm2": 18.8, "shortest_and_mean_A": [2.01, 2.17]}, {"pair": "F–Ti", "per_nm2": 3.8, "shortest_and_mean_A": [2.14, 2.16]}, {"pair": "Zr–Ti", "per_nm2": 25.0, "shortest_and_mean_A": [2.87, 3.33]}], "Bader_charge_of_the_electrode's_nearer_half_e_per_nm2": 6.07, "outermost_non-metals'_mean_Bader_charges_e": {"F": -0.82, "O": -1.37}, "search": "PET-MAD relaxed 192 structures, and DFT tried 4. In J/m² over the chosen one they had 0.03, 0.00, 0.02, 0.08 in r²SCAN+rVV10, roughly, and -0.03, 0.00, 0.02, 0.03 on PET-MAD."}}, "r²SCAN+rVV10_structure": {"formula": "O96Zr48F3Ti40N30", "cell_A": [[5.269, 0.0, 0.0], [0.0, 15.177, 0.0], [-1.603, 4.416, 30.23]], "only_these_atoms_are_printed": "those from 0.7 Å inside the outermost cations' planes to 3.7 Å outside", "atoms_x_y_z_A": "Ti 0.70 4.52 -2.88; Ti 3.33 3.04 -2.86; Ti 3.25 6.06 -2.82; Ti 3.33 12.17 -2.80; Ti 0.71 10.54 -2.79; Ti 0.60 7.56 -2.78; Ti 0.59 1.54 -2.77; Ti 3.22 9.09 -2.76; Ti 0.67 13.66 -2.74; Ti 3.32 0.01 -2.72; O 4.22 4.54 -1.65; O 1.55 3.10 -1.63; O 4.04 7.54 -1.55; O 1.49 6.04 -1.54; O 4.12 1.61 -1.50; O 1.44 8.96 -1.45; Zr 2.52 7.57 -0.04; Zr 5.17 15.10 -0.02; Zr 5.22 10.06 0.00; Zr 2.63 2.43 0.01; Zr 2.54 12.62 0.01; Zr 0.01 5.02 0.05; Zr 2.57 5.11 17.42; Zr 5.09 2.16 17.45; Zr 3.07 14.90 17.76; Zr 0.16 7.73 17.77; Zr 2.72 10.01 17.79; Zr 0.38 12.97 17.80; F 1.59 1.22 18.09; F 4.60 5.85 18.18; F 4.52 11.25 18.37; O 1.86 6.63 18.53; O 1.95 11.75 18.69; O 3.78 1.38 19.02; O 0.99 9.13 19.10; O 0.61 3.11 19.18; O 3.20 4.27 19.22; Ti 1.71 1.32 20.29; Ti 4.28 5.92 20.30; Ti 1.71 13.45 20.35; Ti 4.37 14.99 20.35; Ti 4.32 12.02 20.36; Ti 1.66 7.46 20.36; Ti 4.40 8.95 20.38; Ti 4.29 2.86 20.40; Ti 1.69 10.53 20.41; Ti 1.62 4.32 20.45"}}, "polarised_downwards": {"outcome": "It stays polar, with 88% of the bulk's polarisation across its middle.", "between_the_outermost_cation_planes_A": 17.59, "barriers_at_the_bottom_and_top_eV": {"HSE06's edges on r²SCAN+rVV10's line-up": {"for_electrons": [0.66, 1.16], "for_holes": [4.91, 4.41]}, "r²SCAN+rVV10": {"for_electrons": [0.25, 0.75], "for_holes": [4.19, 3.68]}, "PBEsol": {"for_electrons": [0.26, 0.63], "for_holes": [3.61, 3.24]}, "LDA": {"for_electrons": [0.26, 0.61], "for_holes": [3.57, 3.22]}, "RPBE": {"for_electrons": [0.22, 0.65], "for_holes": [3.75, 3.32]}, "TASK": {"for_electrons": [0.15, 0.92], "for_holes": [4.99, 4.23]}, "PBEsol_on_a_finer_k-mesh": {"for_electrons": [0.26, 0.62], "for_holes": [3.61, 3.25]}, "r²SCAN+rVV10_with_spin": {"for_electrons": [0.25, 0.75], "for_holes": [4.19, 3.68]}}, "upward_field_in_the_film_MV_per_cm": {"r²SCAN+rVV10": 2.9, "PBEsol": 2.1, "LDA": 2.0, "RPBE": 2.5, "TASK": 4.3}, "r²SCAN+rVV10_in_the_middle": {"upward_polarisation_of_its_structure_at_no_field_uC_per_cm2": -47.8, "upward_displacement_field_uC_per_cm2": -46.4, "strain_across_the_film_percent": 0.1}, "r²SCAN+rVV10_cation_planes_from_the_bottom": {"height_A": [0.0, 2.32, 4.89, 7.43, 9.98, 12.52, 15.07, 17.59], "cations'_offset_above_their_layer's_anions_A": [null, -0.23, -0.25, -0.26, -0.26, -0.26, -0.25, null], "that_offset_in_the_bulk_A": [-0.29, -0.29, -0.29, -0.29, -0.29, -0.29, -0.29, -0.29], "states_at_the_Fermi_level_per_eV_and_cation": [0.36, 0.11, 0.071, 0.0071, 0.0019, 0.0023, 0.015, 0.18], "nearest_phase_of_each_pair_of_neighbouring_layers": ["polar downwards, but distorted", "polar downwards", "polar downwards", "polar downwards", "polar downwards", "polar downwards", "polar downwards"], "cations'_mean_Bader_charge_e": [1.9, 2.63, 2.67, 2.68, 2.68, 2.68, 2.68, 2.4]}, "r²SCAN+rVV10_interfaces": {"bottom": {"outermost_cations_to_the_electrode's_first_plane_A": 2.6, "that_plane's_buckling_A": 0.28, "outermost_non-metals'_heights_beyond_those_cations_A": {"O": [1.28, 1.29, 1.31, 1.35, 1.52, 1.52]}, "contacts_from_the_film_to_the_electrode": [{"pair": "O–Ti", "per_nm2": 22.5, "shortest_and_mean_A": [2.01, 2.15]}, {"pair": "Zr–Ti", "per_nm2": 23.8, "shortest_and_mean_A": [2.74, 3.24]}], "the_film_is_reconstructed_here": "Its atoms under the outermost cations lie up to 0.7 Å from the bulk's sites.", "Bader_charge_of_the_electrode's_nearer_half_e_per_nm2": 5.71, "outermost_non-metals'_mean_Bader_charges_e": {"O": -1.42}, "search": "PET-MAD relaxed 192 structures, and DFT tried 4. In J/m² over the chosen one they had 0.04, 0.00, 0.00, 0.06 in r²SCAN+rVV10, roughly, and -0.00, 0.00, 0.04, 0.44 on PET-MAD."}, "top": {"outermost_cations_to_the_electrode's_first_plane_A": 2.83, "that_plane's_buckling_A": 0.2, "outermost_non-metals'_heights_beyond_those_cations_A": {"F": [1.05, 1.23, 1.45], "O": [1.44, 1.49, 1.53, 1.57, 1.6, 1.7]}, "contacts_from_the_film_to_the_electrode": [{"pair": "F–Ti", "per_nm2": 7.5, "shortest_and_mean_A": [2.02, 2.25]}, {"pair": "O–Ti", "per_nm2": 22.5, "shortest_and_mean_A": [2.07, 2.16]}, {"pair": "Zr–Ti", "per_nm2": 22.5, "shortest_and_mean_A": [3.03, 3.39]}], "Bader_charge_of_the_electrode's_nearer_half_e_per_nm2": 7.56, "outermost_non-metals'_mean_Bader_charges_e": {"F": -0.84, "O": -1.41}, "search": "PET-MAD relaxed 192 structures, and DFT tried 4. In J/m² over the chosen one they had 0.00, 0.06, 0.15, 0.13 in r²SCAN+rVV10, roughly, and 0.00, 0.10, 0.13, 0.14 on PET-MAD."}}, "r²SCAN+rVV10_structure": {"formula": "O96Zr48F3Ti40N30", "cell_A": [[5.269, 0.0, 0.0], [0.0, 15.177, 0.0], [1.18, -0.419, 30.099]], "only_these_atoms_are_printed": "those from 0.7 Å inside the outermost cations' planes to 3.7 Å outside", "atoms_x_y_z_A": "N 5.16 13.79 -3.69; N 5.09 1.62 -3.69; N 2.47 0.12 -3.68; Ti 0.85 12.21 -2.70; Ti 3.48 10.78 -2.70; Ti 3.27 4.64 -2.70; Ti 0.64 3.20 -2.69; Ti 0.71 6.15 -2.60; Ti 3.41 13.76 -2.58; Ti 3.34 1.67 -2.58; Ti 0.78 9.22 -2.57; Ti 3.40 7.68 -2.44; Ti 0.74 0.14 -2.41; O 4.35 12.15 -1.52; O 1.72 10.82 -1.52; O 1.47 4.51 -1.35; O 4.09 3.35 -1.31; O 4.39 9.35 -1.29; O 1.76 13.63 -1.28; Zr 0.30 2.57 -0.02; Zr 2.97 5.13 -0.02; Zr 0.11 7.76 0.00; Zr 2.74 0.01 0.01; Zr 2.77 9.91 0.01; Zr 0.15 13.02 0.02; Zr 2.66 2.61 17.51; Zr 0.20 10.08 17.58; Zr 0.08 0.12 17.59; Zr 2.81 12.76 17.59; Zr 0.12 5.26 17.63; Zr 2.79 7.57 17.67; F 2.03 11.08 18.64; F 4.61 11.67 18.82; O 3.76 5.76 19.04; F 0.95 13.61 19.05; O 3.81 14.92 19.09; O 1.10 1.21 19.12; O 3.61 8.85 19.16; O 1.00 4.13 19.20; O 3.59 2.70 19.29; Ti 1.96 5.74 20.32; Ti 4.58 7.27 20.35; Ti 4.43 13.35 20.39; Ti 2.06 14.92 20.43; Ti 4.51 4.25 20.43; Ti 1.97 8.78 20.43; Ti 4.56 1.19 20.45; Ti 4.56 10.21 20.46; Ti 1.83 2.73 20.48; Ti 1.96 11.82 20.52"}}, "notes_on_the_results": {"doubts": ["With the film polarised downwards, in r²SCAN+rVV10 a band edge at a face is within 0.3 eV of the Fermi level or past it, so carriers may spill into the film and screen it more than they would with the true gap.", "With the film polarised downwards, the bottom face's electron barrier hardly rises from PBEsol to r²SCAN+rVV10, though the gap does, so electrons in the film probably pin it, and its value with HSE06's edges may be too high.", "In the capacitor that it's compared with, in r²SCAN+rVV10 a band edge at a face is within 0.3 eV of the Fermi level or past it, so carriers may spill into the film and screen it more than they would with the true gap.", "In the capacitor that it's compared with, the top face's electron barrier hardly rises from PBEsol to r²SCAN+rVV10, though the gap does, so electrons in the film probably pin it, and its value with HSE06's edges may be too high."]}, "run_times": ["r²SCAN+rVV10 relaxation of the film's bulk crystal in VASP (12 atoms): 608 s on 32 vCPUs (AMD EPYC).", "r²SCAN+rVV10, PBEsol, LDA, RPBE, TASK band edges of the film's bulk crystal in VASP (12 atoms): 92 s on 32 vCPUs (AMD EPYC).", "HSE06 band edges of the film's bulk crystal in VASP (12 atoms): 2,387 s on 32 vCPUs (AMD EPYC).", "r²SCAN+rVV10 Berry phases and PBEsol optical permittivity of the film's bulk crystal in VASP (12 atoms): 736 s on 32 vCPUs (AMD EPYC).", "r²SCAN+rVV10 relaxation of an electrode's bulk crystal in VASP (8 atoms): 752 s on 16 vCPUs (AMD EPYC).", "r²SCAN+rVV10 relaxation and single points of a molecule in VASP (2 atoms): 257 s on 16 vCPUs (AMD EPYC).", "search for an interface's structure with the learned potential PET-MAD, 4 runs (142 to 145 atoms): 797 to 929 s each on 32 vCPUs (AMD EPYC).", "first relaxation of a capacitor with the learned potential PET-MAD, 18 runs (178 to 217 atoms): 14 to 28 s each on 8 vCPUs (AMD EPYC, Intel Xeon).", "r²SCAN+rVV10 relaxation of a capacitor in VASP, with steps from PET-MAD, 18 runs (178 to 217 atoms): 2,322 to 12,395 s each on 32 vCPUs (AMD EPYC, Intel Xeon).", "r²SCAN+rVV10 single point of a capacitor in VASP, with Bader charges by critic2, 3 runs (214 to 217 atoms): 1,926 to 2,943 s each on 32 vCPUs (AMD EPYC, Intel Xeon).", "PBEsol, LDA, RPBE single points of a capacitor in VASP, 3 runs (214 to 217 atoms): 1,906 to 2,967 s each on 32 vCPUs (AMD EPYC, Intel Xeon).", "PBEsol single point of a capacitor in VASP, 3 runs (214 to 217 atoms): 2,208 to 3,545 s each on 32 vCPUs (AMD EPYC, Intel Xeon).", "r²SCAN+rVV10 single point of a capacitor with spin in VASP, 3 runs (214 to 217 atoms): 3,999 to 5,208 s each on 32 vCPUs (AMD EPYC, Intel Xeon).", "TASK single point of a capacitor in VASP, 3 runs (214 to 217 atoms): 1,831 to 2,896 s each on 32 vCPUs (AMD EPYC, Intel Xeon).", "r²SCAN+rVV10 band edges and Berry phase of a crystal that repeats the film's middle in VASP, 3 runs (12 atoms): 91 to 106 s each on 32 vCPUs (AMD EPYC)."]}